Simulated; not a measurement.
{"formula": "KUBS4", "space_group": "P2_1/m", "property": "orbital make-up of the electronic states", "method": {"name": "r²SCAN, with Löwdin's projections of the states", "program": "our DFT code", "known_error": "In our tests on 61 crystals, our DFT code and VASP agreed within 0.05 eV on a centre and 1 point on a share nine times in ten, but another choice of orbitals often changes a share by 10 to 60% of itself, and typically moves a centre by 0.1 eV, or by 0.3 for an early metal's d and 0.7 for a metal's p."}, "notes": ["Our DFT code projects the states on free atoms' orbitals, made orthogonal by Löwdin's method, and our own script averages over energy, so counts and shares are approximate.", "A shell's centre is the mean energy of the middle 80% of its filled states, over all its element's atoms, and its marks are the means around their 10% and 90% points. Its count includes its share of the bonds, so a formally empty shell has one too.", "Energies are from the valence-band top, and states are counted down to −12 eV, or −17 for K 3p, U 6d, B 2p and S 3p. A shell may have gaps between its marks, so its centre is a mean and needn't be a level. Weight in a distant band can pull a mark far out, and the centre too.", "In reality the 5f states of U are much changed by spin–orbit coupling and by correlation, which are left out, so their figures are only a rough guide.", "The shares of the highest filled and the lowest empty state are means over any states that are degenerate with them. Those within 0.3 eV can differ, since a flatter band nearby can outweigh that state.", "The rest of the states lies in shells that aren't named, such as most elements' outer s, or in no orbital, as between the atoms. Most metals' empty p shells aren't projected on, so their neighbours' counts and shares take in part of that weight.", "The d shell of U is wide enough to take in part of the neighbours' states, so its weight in the filled states can be too high.", "The remaining notes are on the crystal's structure and ground state.", "A partly filled 5f shell has several states in r²SCAN, and a calculation can end in one that is up to 0.1 eV per atom above the lowest, with another gap and another ranking of the magnetic orders.", "The ground state's moments on uranium are the spins alone, without the orbital moments that spin–orbit coupling brings. The real moments on uranium, and their order, may be quite different, or they may vanish.", "r²SCAN puts the filled 5f levels of uranium too high and the empty ones too low, so the real gap may be much wider than r²SCAN's.", "r²SCAN can choose the wrong magnetic order, or give one to a crystal that really has none."], "caution": "The crystal's structure or ground state is in some doubt; see the notes after the results.", "values": {"filled_shells": {"K 3p": {"electrons_per_atom": 6.0, "centre_eV": -13.76, "lower_mark_eV": -13.8, "upper_mark_eV": -13.6}, "U 6d": {"electrons_per_atom": 2.2, "centre_eV": null, "lower_mark_eV": null, "upper_mark_eV": -1.8}, "U 5f": {"electrons_per_atom": 2.9, "centre_eV": -0.66, "lower_mark_eV": -2.6, "upper_mark_eV": -0.1}, "B 2p": {"electrons_per_atom": 2.3, "centre_eV": null, "lower_mark_eV": null, "upper_mark_eV": -3.3}, "S 3p": {"electrons_per_atom": 4.5, "centre_eV": -2.86, "lower_mark_eV": -5.6, "upper_mark_eV": -1.3}}, "shares_within_0.3_eV_of_the_valence_band_top_percent": {"U 5f": 89, "S 3p": 9, "U 6d": 1, "the rest": 1}, "shares_within_0.3_eV_of_the_conduction_band_bottom_percent": {"U 5f": 86, "S 3p": 8, "U 6d": 3, "B 2p": 1, "the rest": 2}, "shares_of_the_highest_filled_state_percent": {"U 5f": 72, "S 3p": 27, "the rest": 1}, "shares_of_the_lowest_empty_state_percent": {"U 5f": 94, "U 6d": 3, "B 2p": 1, "S 3p": 1, "the rest": 2}, "other_spins_edge_below_the_valence_band_top_eV": 0.51, "other_spins_edge_above_the_conduction_band_bottom_eV": 0.86, "top_and_bottom_have_opposite_spins": false}, "structure": {"cell": {"a": 6.082, "b": 6.296, "c": 8.668, "beta": 108.2}, "sites": [["K", "2e", 0.2276, 0.25, 0.437], ["U", "2e", 0.2581, 0.25, 0.9454], ["B", "2e", 0.708, 0.25, 0.8244], ["S", "2e", 0.8899, 0.25, 0.0562], ["S", "2e", 0.8931, 0.25, 0.679], ["S", "4f", 0.4936, 0.506, 0.2146]], "relaxed_in": "r²SCAN", "starting_structure": "a calculated one from the Alexandria database"}, "ground_state": {"method": "r²SCAN", "program": "our DFT code", "energy_above_hull_meV_per_atom": 4, "magnetic_order": "ferromagnetic", "kind_of_order_is_decided_in_this_method": false}, "notes_on_the_results": {"notes": ["Part of U 6d lies far down, among the s bands, which pull its lower mark down to −13.1 eV, and can pull its centre too, which comes out at −4.86 eV, so neither is given as a value.", "Part of B 2p lies far down, among the s bands, which pull its lower mark down to −12.8 eV, and can pull its centre too, which comes out at −7.17 eV, so neither is given as a value.", "The highest energy at which K 3p holds most of the states is −13.60 eV, and the next band begins 0.50 eV above that.", "The remaining notes are on the crystal's structure and ground state.", "The magnetic order is undecided, since the lowest states are too close to rank with confidence."]}, "run_times": {"this_property": ["Our DFT code, r²SCAN single point with density of states (14 atoms, 100 k-points, 630-point k-mesh for the density of states, spin-polarised): 95 s on 16 vCPUs (Intel Xeon)."]}}